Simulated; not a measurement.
{"formula": "TiFe2Pd8", "space_group": "C2/m", "property": "magnetocrystalline anisotropy and orbital moments", "method": {"name": "r²SCAN with spin–orbit coupling, in the projected form, by second variation, summed by tetrahedra", "program": "dft", "known_error": "On 20 ferromagnetic metals in our tests, given their measured structures and orders, it had the measured easy direction for 16 and the anisotropy constant within a factor of two for 10, but another order can reverse its sign. r²SCAN has no unique form for spins that can tilt. On 60 random magnets with small cells, in the DFT code but with smearing, older PAW data and coarser k-meshes, the spin–orbit part in its multicollinear form, which we trust less, differed from the projected form's by a median of 21%, and had the other sign for 6. In the projected form, second variation came within 10% of self-consistent runs for 56 of the 58 of those that had both."}, "notes": ["The anisotropy field is 2K/M, the magnetic hardness is √(K/μ₀M²), and the bound on the energy product is for a coercivity as large as that field.", "The anisotropy is for 0 K, and includes the dipolar energy. We haven't tested the orbital moments against measurements.", "An element's sites are numbered as they come in the structure.", "The remaining notes are on the crystal's structure and ground state.", "r²SCAN puts the magnetic metals Cr, Fe and Co too low in energy beside many of their compounds, so one that has been made can seem unstable, most of all where that element is among its competing phases.", "r²SCAN can give a metal moments that are too large, or that the real one lacks, and can choose the wrong order."], "values": {"anisotropy_constant_MJ_per_m3": 0.12, "anisotropy_energy_meV_per_magnetic_atom": 0.058, "easy_axis": "b", "hard_axis": "[−0.41 0 1]", "direction_is_clear_of_the_k_point_error": true, "anisotropy_field_T": 0.55, "magnetic_hardness_parameter": 0.71, "bound_on_the_energy_product_kJ_per_m3": 57, "spin_magnetisation_T": 0.54, "orbital_moments_μB": {"spins along b": {"Ti": -0.004, "Fe": 0.059, "Pd1": 0.023, "Pd2": 0.018, "Pd3": 0.015, "Pd4": 0.013}, "spins along [0.47 0 1]": {"Ti": -0.004, "Fe": 0.064, "Pd1": 0.024, "Pd2": 0.018, "Pd3": 0.013, "Pd4": 0.012}}}, "structure": {"cell": {"a": 13.747, "b": 3.946, "c": 6.174, "beta": 107.3}, "sites": [["Ti", "2a", 0, 0, 0], ["Fe", "4i", 0.2779, 0, 0.3511], ["Pd", "4i", 0.1014, 0, 0.4562], ["Pd", "4i", 0.18, 0, 0.9191], ["Pd", "4i", 0.3572, 0, 0.8048], ["Pd", "4i", 0.4569, 0, 0.2683]], "relaxed_in": "r²SCAN", "starting_structure": "a calculated one from the Alexandria database"}, "ground_state": {"method": "r²SCAN", "program": "dft", "energy_above_hull_meV_per_atom": 36, "magnetic_order": "ferromagnetic"}, "notes_on_the_results": {"notes": ["Spin–orbit coupling is added to the collinear state by second variation. In r²SCAN the spin moments within atomic spheres are Ti −0.42, Fe 3.45, Pd1 0.21, Pd2 0.19, Pd3 0.16, Pd4 0.12 μB. The magnetic atoms are taken to be those of Fe.", "The easiest direction is b. Spins along [0.47 0 1] cost 0.058 meV per magnetic atom more, and along [−0.41 0 1], the hardest, 0.254. The barrier between the first two is K = 0.117 MJ/m³, to within about 0.028 from the k-points and how they are summed.", "In meV per magnetic atom, the energy along [0.47 0 1] less that along b is made of +0.033 from spin–orbit coupling in second variation with smearing, −0.028 from removing the smearing and +0.054 from the dipolar fields between the atoms (without a sample's shape). Half the change in each element's spin–orbit energy is Ti +0.006, Fe +0.025, Pd −0.001. That splits what two elements cause together equally between them, and would add up to the first part if second order were exact. The shares leave out what removing the smearing adds, so they are at best a rough guide to which element causes the anisotropy.", "Orbital moments are means over a site's atoms, projected on orthogonalised (Löwdin) atomic orbitals, in second variation, and positive where parallel to the atom's spin.", "The dipolar part is summed over the spin density of the run without spin–orbit coupling. It leaves out each atom's field on itself, taking an atom to be all the points that lie nearest to it. With touching spheres as the atoms, it would be +0.053 meV per magnetic atom, in place of +0.054.", "In its projected form, r²SCAN sees the spin density only along the direction that is being tested, so a tilt of the spins away from that direction has no exchange field.", "The finest k-mesh has 2,160 points. The directions' energies are summed on it by tetrahedra, which have no smearing but converge more slowly with the k-mesh. The density, the spin and orbital moments and the elements' shares have a Gaussian smearing of 0.1 eV. The PAW data and the cutoff, of 561 eV, are the defaults of the DFT code."]}, "run_times": {"this_property": ["r²SCAN single point (11 atoms, 270 k-points, spin-polarised): 33 s on 8 vCPUs (Intel Xeon).", "NumPy and SciPy, dipolar sum over the spin density: 4 s on 8 vCPUs (Intel Xeon).", "r²SCAN single point with force-theorem magnetic anisotropy, continued from the converged state (11 atoms, 270 k-points, 2,160-point k-mesh for the non-self-consistent bands, spin-polarised): 5.4 min on 8 vCPUs (Intel Xeon).", "Together these used 48 vCPU-minutes."]}}